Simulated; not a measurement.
{"material": "amorphous Si₈₉Zr₁₁ oxynitride with 40% N", "nominal_atomic_percent": {"N": 25.0, "O": 37.5, "Si": 33.38, "Zr": 4.13}, "how_its_cells_were_made": "The learned potential PET-MAD-S 1.6 cooled 6 melts of about 97 atoms (starting temperature 3800 to 4300 K) at 84 to 94 K/ps, with its pressure corrected to DFT's, to 45% of their starting temperature, and then to 300 K in a few ps. VASP, in r²SCAN+rVV10 without spin, then relaxed each glass's atoms and volume at 0 K. Springs kept the hot anions from pairing. So fast a quench leaves more disorder than a real glass has, and the composition may really crystallise or unmix.", "cells": 6, "density": {"method": "The volume that VASP's r²SCAN+rVV10 gave after the learned potential's quench.", "known_error": "It was 4% from the measured density (root mean square) in 45 oxide glasses and dense films.", "g_per_cm3": 2.98}, "thermal_conductivity": {"method": "Calculated by the harmonic theory of Allen and Feldman, in r²SCAN+rVV10 without spin, by our plane-wave PAW DFT code. That relaxed each cell's atoms again at its volume, to 0.003 eV/Å, and found its force constants by perturbation theory, at 500 eV and Γ. They were interpolated to 4×4×4 wavevectors, with the long-ranged forces of the Born charges. A mode's diffusivity sums its couplings to the others by the heat flux, and we gave that sum's delta function a Gaussian's standard deviation of 1.6 to 1.7 meV, which is four spacings of the lower half of the modes. The modes have Bose–Einstein statistics, and the structure is frozen at every temperature. Anharmonicity, the long free paths of sound waves, any electrons' heat and a film's interfaces are left out.", "known_error": "It usually reads low, and it failed its check on films. For about 55 bulk oxide glasses at room temperature, it gave a median 0.8 of the measured value, and 0.65 to 1.1 for eight in ten. About a quarter of those were measured as diffusivities, which we multiplied by our own heat capacities. For 19 oxide and nitride films the median was 0.8 too, but that range was 0.5 to 1.6, and it predicted the changes between one laboratory's films no better than assuming none. In–Zn and In–Ga–Zn oxides read 0.45 to 0.75, and no oxide of Hf or Zr could be checked. Other temperatures are nearly unchecked, and the cold values can be much lower still, as Si₃N₄'s was at 100 K.", "numerical_tests": "In tests on three to fourteen oxide cells each, other k-points, a higher cutoff or HSE06 moved the value at 300 K by under 2%. Twice the atoms moved Al₂O₃'s by 2%, and SiO₂'s by −1 ± 8%. VASP's force constants, with our own sum, agreed within 3% in two cells.", "cautions": ["Some of these results are doubtful; see the notes after them."], "at_300_k_w_per_m_k": 0.979, "its_standard_error_over_the_cells": 0.01, "by_cell_at_300_k_w_per_m_k": {"1": 0.997, "2": 0.944, "3": 1.02, "4": 0.948, "5": 0.977, "6": 0.985}, "thermal_diffusivity_at_300_k_mm2_per_s": 0.505, "by_temperature_w_per_m_k": {"100 K": 0.423, "150 K": 0.628, "200 K": 0.779, "250 K": 0.892, "300 K": 0.979, "400 K": 1.1, "500 K": 1.17, "600 K": 1.22}, "notes_on_the_results": {"cautions": ["In cell 1, halving or doubling the Gaussian changes the value at 100 K by 10%."]}}, "minimum_thermal_conductivity": {"method": "Cahill and Pohl's formula, for comparison, with the speeds of sound from Voigt's averages of VASP's r²SCAN+rVV10 elastic constants. For those a learned potential proposed how the ions follow a strain.", "known_error": "For about 75 oxides and nitrides, the value at 300 K was a median 1.0 times the measured one, and 0.7 to 1.6 for eight in ten. Such cells' Young's moduli average about a fifth under the measured ones, so the speeds are probably a tenth low.", "longitudinal_and_transverse_speeds_km_per_s": [7.48, 4.29], "at_300_k_w_per_m_k": 1.3, "at_high_temperature_w_per_m_k": 1.6}, "thermodynamics": {"method": "Our harmonic sums over the same r²SCAN+rVV10 modes of our DFT code, at constant volume.", "known_error": "They weren't checked against measurements. They leave out anharmonicity, expansion, the glass transition and the configurational entropy.", "heat_capacity_j_per_g_k": {"100 K": 0.201, "150 K": 0.339, "200 K": 0.46, "250 K": 0.563, "300 K": 0.65, "400 K": 0.78, "500 K": 0.867, "600 K": 0.925}, "vibrational_entropy_at_300_k_j_per_k_and_mole_of_atoms": 12.6, "zero_point_energy_mev_per_atom": 104.0}, "vibrations": {"method": "Our sums over the same harmonic r²SCAN+rVV10 modes and Allen–Feldman diffusivities of our DFT code, with the cells pooled. A participation ratio is 1 where all atoms share a mode's energy equally.", "known_error": "They weren't checked against measurements. In four cells of various glasses, VASP's wavenumbers agreed within about 5 cm⁻¹ (root mean square). So small a cell describes the lowest band poorly, and overstates a localised mode's participation ratio.", "columns": ["per cent of the modes", "their mean diffusivity in mm²/s", "per cent of the conductivity at 300 K", "their mean participation ratio at Γ", "per cent of the infrared intensity at Γ, by the Born charges of every cell"], "by_wavenumber_per_cm": {"0 to 100": [3.1, 1.134, 11.8, 0.27, 0.2], "100 to 200": [10.8, 0.723, 25.2, 0.39, 1.0], "200 to 300": [12.4, 0.575, 21.3, 0.45, 1.7], "300 to 400": [13.2, 0.481, 17.0, 0.47, 4.4], "400 to 500": [11.4, 0.397, 10.5, 0.45, 7.8], "500 to 600": [7.9, 0.32, 5.0, 0.39, 5.9], "600 to 700": [6.7, 0.289, 3.1, 0.31, 6.1], "700 to 800": [7.8, 0.24, 2.4, 0.3, 9.4], "800 to 900": [6.9, 0.192, 1.3, 0.22, 18.3], "900 to 1000": [7.1, 0.198, 1.0, 0.18, 19.4], "1000 to 1100": [6.8, 0.241, 0.9, 0.18, 16.0], "1100 to 1200": [4.2, 0.245, 0.4, 0.13, 6.5], "1200 to 1300": [1.2, 0.119, 0.0, 0.04, 2.4], "1300 to 1400": [0.3, 0.049, 0.0, 0.02, 0.6], "1400 to 1500": [0.1, 0.093, 0.0, 0.02, 0.3]}}, "dielectric_response": {"method": "Perturbation theory in r²SCAN+rVV10 by our DFT code, on a shifted 2×2×2 mesh, with the ions' part from the harmonic modes at Γ. One soft mode can dominate that part in a cell, so these are medians over every cell.", "known_error": "These weren't themselves checked against measurements. In 356 oxide cells both constants were a median 2% above those of a method in VASP, whose static constant erred by about 25% against measured oxides. That one was 1.6 to 1.8 times too high for five of nine films with much La or Zr, and only 0.4 to 0.6 of the four highest measured constants, those of Nb₂O₅, SrTa₂O₆, LaLuO₃ and a bismuth borate.", "electronic_dielectric_constant": 3.23, "static_dielectric_constant": 7.19, "mean_born_charges_e": {"N": -2.26, "O": -1.92, "Si": 3.31, "Zr": 4.32}}, "run_times": ["r²SCAN+rVV10 relaxation, perturbation theory with a field and Allen–Feldman sums in our DFT code, 6 runs (96 to 104 atoms): 335 to 434 s each on 16 vCPUs (AMD EPYC)."]}